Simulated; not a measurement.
{"formula": "NiGeS3", "space_group": "Amm2", "property": "electric field gradients and quadrupole couplings", "method": {"name": "r²SCAN+rVV10", "program": "our DFT code", "known_error": "In our tests on 74 crystals, 83 quadrupole couplings of various elements lay typically 10% from the measured ones, and within 25% four times in five, though small ones can be far off."}, "notes": ["The gradients are for atoms at rest. Vzz is the tensor's principal value of largest size. A coupling is the size of eQVzz/h, for the isotope's tabulated quadrupole moment Q (Stone, IAEA, INDC(NDS)-0833, 2021). A site's number counts its element's sites in the structure's order.", "The gradient at Ni is less sure than the known error says. In our repeats of gradients over 0.3 × 10²¹ V/m² that passed our other checks, our DFT code's and VASP's sizes differed by over a quarter at 17 of 48 sites of Ni and 12 of 44 of Ir, against 4% of all others."], "caution": "The crystal's structure or ground state is in some doubt; see the notes after the results.", "structure": {"cell": {"a": 3.332, "b": 6.245, "c": 11.984}, "sites": [["Ni", "2a", 0, 0, 0], ["Ge", "2b", 0.5, 0, 0.401], ["S", "2a", 0, 0, 0.2805], ["S", "4e", 0.5, 0.2244, 0.0234]], "relaxed_in": "r²SCAN+rVV10", "starting_structure": "a calculated one from the Alexandria database"}, "values": {"sites": {"Ni": {"Vzz_1e21_V_per_m2": -15.1, "asymmetry": 0.02, "isotope": "61Ni", "quadrupole_coupling_size_MHz": 59.0, "highest_NQR_line_MHz": 29.5}, "Ge": {"Vzz_1e21_V_per_m2": -1.45, "asymmetry": 0.61, "isotope": "73Ge", "quadrupole_coupling_size_MHz": 6.86, "highest_NQR_line_MHz": 1.11}, "S1": {"Vzz_1e21_V_per_m2": -18.7, "asymmetry": 0.25, "Vzz_axis": "along b", "isotope": "33S", "quadrupole_coupling_size_MHz": 31.3, "highest_NQR_line_MHz": 15.8}, "S2": {"Vzz_1e21_V_per_m2": 12.2, "asymmetry": 0.58, "Vzz_axis": "towards a neighbouring Ge", "isotope": "33S", "quadrupole_coupling_size_MHz": 20.4, "highest_NQR_line_MHz": 10.8}}}, "ground_state": {"method": "r²SCAN+rVV10", "program": "our DFT code", "energy_above_hull_meV_per_atom": 124, "magnetic_order": "none"}, "notes_on_the_results": {"notes": ["By Löwdin's projections, S1's p orbital along the axis of Vzz holds 1.81 electrons, and the two across it 1.33 each on average; S2's p orbital along the axis of Vzz holds 1.29 electrons, and the two across it 1.63 each on average. These counts move charge from anions to cations, so they compare only between sites with like neighbours, and to about 0.03 electron. In our tests such counts followed large changes of a gradient, but not always those of about 10%.", "The remaining notes are on the crystal's structure and ground state.", "Another structure of this formula, one built by analogy with a form of PdGeS₃, in space group C2/m, lies 92 meV per atom below the crystal.", "At its size, the gap in r²SCAN+rVV10 is typically 20 to 40% too narrow, by our tests, and can be under half the real one."]}, "run_times": {"this_property": ["Our DFT code, r²SCAN+rVV10 single point with electric field gradients (5 atoms, 288 k-points): 19 s on 4 vCPUs (AMD EPYC).", "Our DFT code, r²SCAN+rVV10 single point (5 atoms, 288 k-points): 15 s on 4 vCPUs (AMD EPYC).", "Together these used 2.3 vCPU-minutes."]}}